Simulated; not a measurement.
{"formula": "K2CuGa3Se6", "space_group": "C2/c", "property": "relaxed structure and ground state", "method": {"name": "vdW-DF-cx", "program": "VASP 6.6.1", "in_general": "The crystal is relaxed with density functional theory in VASP, a plane-wave PAW code, using vdW-DF-cx, a nonlocal van der Waals functional, with spin. DFT starts from a learned potential's guess (PET-MAD or PET-OMat) where that lies near the starting structure, and from the starting structure too where the guess goes far. A few collinear magnetic orders are tried wherever a moment survives, and the relaxation keeps the starting symmetry unless such an order lowers it. All this is at 0 K, for perfectly ordered crystals, without zero-point energy, spin–orbit coupling or a Hubbard U. VASP gives the energies, forces and stresses, and our own optimiser moves the atoms and the cell, with the stress corrected for the finite cutoff."}, "structure": {"cell": {"a": 11.015, "b": 11.033, "c": 20.833, "beta": 97.62}, "sites": [["K", "8f", 0.084, 0.1901, 0.0803], ["K", "8f", 0.1686, 0.4354, 0.4195], ["Cu", "8f", 0.2505, 0.3131, 0.2501], ["Ga", "4e", 0, 0.0583, 0.25], ["Ga", "4e", 0, 0.5675, 0.25], ["Ga", "8f", 0.0332, 0.1873, 0.8807], ["Ga", "8f", 0.2176, 0.4369, 0.62], ["Se", "8f", 0.0883, 0.2987, 0.549], ["Se", "8f", 0.1001, 0.4316, 0.1813], ["Se", "8f", 0.1159, 0.056, 0.6801], ["Se", "8f", 0.1342, 0.1945, 0.3187], ["Se", "8f", 0.1515, 0.3184, 0.8197], ["Se", "8f", 0.1894, 0.0753, 0.9512]], "relaxed_in": "vdW-DF-cx", "starting_structure": "a measured one from the Crystallography Open Database", "before_relaxation": {"space_group": "C2/c", "cell": {"a": 11.031, "b": 11.05, "c": 20.808, "beta": 97.71}, "sites": [["K", "8f", 0.0847, 0.1906, 0.0797], ["K", "8f", 0.1667, 0.4371, 0.4196], ["Cu", "8f", 0.2499, 0.3129, 0.2504], ["Ga", "4e", 0, 0.0569, 0.25], ["Ga", "4e", 0, 0.5678, 0.25], ["Ga", "8f", 0.0323, 0.1871, 0.8809], ["Ga", "8f", 0.2174, 0.4381, 0.6202], ["Se", "8f", 0.0854, 0.302, 0.5499], ["Se", "8f", 0.101, 0.4343, 0.1808], ["Se", "8f", 0.1129, 0.0582, 0.6795], ["Se", "8f", 0.1355, 0.1903, 0.3184], ["Se", "8f", 0.1479, 0.3168, 0.8204], ["Se", "8f", 0.1862, 0.0725, 0.9505]]}}, "values": {"volume_Å3_per_atom": 26.14, "density_g_per_cm3": 4.37, "formation_energy_eV_per_atom": -0.787, "band_gap_eV": 1.21, "least_direct_gap_eV": 1.21, "magnetic_order": "none"}, "measured": ["Measured at an unlisted temperature: a = 11.031 Å, b = 11.050 Å, c = 20.808 Å and β = 97.71° (Ma et al., Inorganic Chemistry, 2003; COD 4313156). The relaxed volume is 0.2% smaller. In the measured cell, the relaxed fractional coordinates put every atom within 0.06 Å of its measured place."], "notes_on_the_results": {"notes": ["Relaxed K₂CuGa₃Se₆: space group C2/c, 48 atoms in the primitive cell, 26.14 Å³ per atom, 4.37 g/cm³", "Neighbours: K1 and K2 have 7 Se at 3.31 to 3.72 Å [1 more Se at 4.19 Å]. Cu has 4 Se (2 at 2.41 and 2 at 2.42 Å) [CuSe₄ tetrahedron, angles 106 to 116°]. Ga1, Ga2, Ga3 and Ga4 have 4 Se at 2.42 to 2.45 Å [GaSe₄ tetrahedron, angles 103 to 117°]. Se1 has 2 Ga at 2.44 and 2.45 Å (106° apart) and 3 K (2 at 3.31 and 1 at 3.72 Å). Se2, Se3, Se4 and Se5 have 2 Ga at 2.42 to 2.44 Å, 1 Cu at 2.41 to 2.42 Å and 2 K at 3.35 to 3.41 Å. Se6 has 2 Ga at 2.44 and 2.45 Å (106° apart) and 3 K (1 at 3.31, 1 at 3.32 and 1 at 3.71 Å). The shortest Ga–Ga distance is 3.82 Å, Cu–Ga 3.85 Å, K–K 3.88 Å and K–Cu 3.99 Å.", "Formation energy: −0.787 eV per atom, from bcc K (space group Im-3m), fcc Cu (space group Fm-3m), α-Ga (space group Cmce) and trigonal Se (space group P3_121).", "Magnetism: no moments survive from a start with parallel spins.", "Band gap (vdW-DF-cx): 1.21 eV, direct, at Γ."]}, "run_times": {"this_calculation": ["The learned potential PET-MAD, first guess at the structure, which DFT may not use (48 atoms): 14 s on 4 vCPUs (AMD EPYC).", "VASP, vdW-DF-cx single point, 2 runs (48 atoms): 9.3 min (9 k-points, spin-polarised, light settings) and 10 min (18 k-points) on 32 vCPUs.", "The learned potential PET-OMat, finite-difference Hessian to precondition DFT's relaxation (48 atoms): 13 s on 4 vCPUs (AMD EPYC).", "VASP, vdW-DF-cx relaxation (48 atoms, 9 k-points, 3 steps): 12 min on 32 vCPUs (Intel Xeon).", "VASP, vdW-DF-cx single point with band energies (48 atoms, 9 k-points, bands at 58 k-points): 35 min on 32 vCPUs (Intel Xeon).", "Together these used 36 vCPU-hours."]}}